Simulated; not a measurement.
{"formula": "KSnF5", "space_group": "C2/c", "property": "electric field gradients and quadrupole couplings", "method": {"name": "r²SCAN", "program": "dft", "known_error": "In our tests on 74 crystals, 83 quadrupole couplings of various elements lay typically 10% from the measured ones, and within 25% four times in five, though small ones can be far off."}, "notes": ["The gradients are for atoms at rest. Vzz is the tensor's principal value of largest size. A coupling is the size of eQVzz/h, for the isotope's tabulated quadrupole moment Q (Stone, IAEA, INDC(NDS)-0833, 2021). A site's number counts its element's sites in the structure's order.", "Spin–orbit coupling is left out, which can move the gradients at and beside Sn. In our tests it moved some heavy elements' by next to nothing, and Bi's in Bi₂Se₃ by over half.", "The remaining notes are on the crystal's structure and ground state.", "The gap of a halide in r²SCAN is typically 25 to 35% too narrow, by our tests."], "caution": "Some of these results are doubtful; see the notes after them.", "structure": {"cell": {"a": 9.901, "b": 7.305, "c": 8.177, "beta": 114.51}, "sites": [["K", "4e", 0, 0.4751, 0.25], ["Sn", "4a", 0, 0, 0], ["F", "4e", 0, 0.0409, 0.25], ["F", "8f", 0.0086, 0.2654, 0.9799], ["F", "8f", 0.2137, 0.012, 0.6085]], "relaxed_in": "r²SCAN", "starting_structure": "a calculated one from the Alexandria database"}, "values": {"sites": {"K": {"Vzz_1e21_V_per_m2": -1.01, "asymmetry": 0.94, "Vzz_axis": "towards a neighbouring F", "isotope": "39K", "quadrupole_coupling_size_MHz": 1.47, "highest_NQR_line_MHz": 0.835}, "Sn": {"Vzz_1e21_V_per_m2": 21.4, "asymmetry": 0.24}, "F1": {"Vzz_1e21_V_per_m2": 14.5, "asymmetry": 0.14}, "F2": {"Vzz_1e21_V_per_m2": 12.2, "asymmetry": 0.2}, "F3": {"Vzz_1e21_V_per_m2": 13.4, "asymmetry": 0.09}}}, "ground_state": {"method": "r²SCAN", "program": "dft", "energy_above_hull_meV_per_atom": 10, "magnetic_order": "none"}, "notes_on_the_results": {"notes": ["Where the asymmetry is near 1, Vzz's sign and axis say little.", "The remaining notes are on the crystal's structure and ground state.", "The crystal lies 10 meV per atom above another structure of this formula, one from our own calculations in space group P-1."]}, "run_times": {"this_property": ["r²SCAN single point with electric field gradients (14 atoms, 144 k-points): 29 s on 4 vCPUs (Intel Xeon)."]}}